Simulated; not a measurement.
{"series": "exchange with a surface group, as the reaction changes (crystal: Ge; face: (110); cover of the other sites: Cl; at a surface Ge atom)", "what_changes": "the reaction", "about": "These values are gathered from the members' own records, and the series may have further members that aren't given here. A pair of members is compared in the methods that have both. The methods disagree on it if two put it in opposite orders, each by more than any stated margin, and it's otherwise too close to tell if one is within that margin. Signs are counted likewise. A percentage is null where the mean size is within the margin. Agreement between methods doesn't show that they're right.", "quantities": [{"quantity": "the barrier from the lowest earlier minimum on the surface to the saddle, in eV", "methods_and_checks": [{"for": ["AsH₃(g) + Cl* → AsH₂* + HCl(g)", "GeH₄(g) + Cl* → GeH₃* + HCl(g)", "GeH₄(g) + Cl* → H* + GeH₃Cl(g)", "H₂(g) + Cl* → H* + HCl(g)", "P(SiH₃)₃(g) + Cl* → P(SiH₃)₂* + SiH₃Cl(g)", "PH₃(g) + Cl* → PH₂* + HCl(g)", "SiH₂Cl₂(g) + Cl* → H* + SiHCl₃(g)", "SiH₄(g) + Cl* → H* + SiH₃Cl(g)", "SiH₄(g) + Cl* → SiH₃* + HCl(g)"], "about": "Plane-wave PAW DFT on slabs in the DFT code, with no zero-point terms. A learned potential proposed the structures, r²SCAN+rVV10 converged them, and any other method is a single point on those. This sort of step hasn't been checked against measurements. Where 17 of our saddles' energies from the gas were set against experiments, mostly for small molecules on silicon and metals, r²SCAN+rVV10 was off by 0.38 eV on average (70% of their mean size), and too low in 16. On the same structures the error was 0.30 eV (55%) in rev-vdW-DF2, 0.28 eV (51%) in RPBE. RPBE has no dispersion term, so can put a state that dispersion binds, as it does a large adsorbed molecule, far too high. The methods' agreement is therefore also counted without it. A value “on a cluster” is a hybrid's on the slab, corrected to the named method on a cluster that is cut from it, and so isn't independent of that hybrid's."}, {"for": ["BH₃(g) + Cl* → BH₂* + HCl(g)", "Ge₂H₆(g) + Cl* → GeH₃* + GeH₃Cl(g)", "Si₂H₆(g) + Cl* → SiH₃* + SiH₃Cl(g)"], "about": "Plane-wave PAW DFT on slabs in the DFT code, with no zero-point terms. A learned potential proposed the structures, r²SCAN+rVV10 converged them, and any other method is a single point on those. This sort of step hasn't been checked against measurements. Where 17 of our saddles' energies from the gas were set against experiments, mostly for small molecules on silicon and metals, r²SCAN+rVV10 was off by 0.38 eV on average (70% of their mean size), and too low in 16. On the same structures the error was 0.30 eV (55%) in rev-vdW-DF2, 0.28 eV (51%) in RPBE. RPBE has no dispersion term, so can put a state that dispersion binds, as it does a large adsorbed molecule, far too high. The methods' agreement is therefore also counted without it."}], "members": [{"member": "AsH₃(g) + Cl* → AsH₂* + HCl(g)", "r²SCAN+rVV10": 2.1, "CCSD(T) on a cluster": 2.26, "HSE06-D3(BJ)": 2.02, "rev-vdW-DF2": 1.96, "RPBE": 2.78, "ωB97M-V": 2.31}, {"member": "BH₃(g) + Cl* → BH₂* + HCl(g)", "note": "No path was found."}, {"member": "GeH₄(g) + Cl* → GeH₃* + HCl(g)", "note": "Its own record lists a doubt.", "r²SCAN+rVV10": 2.47, "CCSD(T) on a cluster": 2.71, "HSE06-D3(BJ)": 2.47, "rev-vdW-DF2": 2.25, "RPBE": 3.06, "ωB97M-V": 2.7}, {"member": "GeH₄(g) + Cl* → H* + GeH₃Cl(g)", "r²SCAN+rVV10": 1.91, "CCSD(T) on a cluster": 2.13, "HSE06-D3(BJ)": 1.9, "rev-vdW-DF2": 1.75, "RPBE": 2.33, "ωB97M-V": 2.07}, {"member": "Ge₂H₆(g) + Cl* → GeH₃* + GeH₃Cl(g)", "note": "Only a later part of the step has a saddle."}, {"member": "H₂(g) + Cl* → H* + HCl(g)", "note": "Its own record lists a doubt.", "r²SCAN+rVV10": 1.74, "CCSD(T) on a cluster": 2.13, "HSE06-D3(BJ)": 1.8, "rev-vdW-DF2": 1.62, "RPBE": 1.77, "ωB97M-V": 2.05}, {"member": "P(SiH₃)₃(g) + Cl* → P(SiH₃)₂* + SiH₃Cl(g)", "r²SCAN+rVV10": 2.35, "CCSD(T) on a cluster": 2.41, "HSE06-D3(BJ)": 2.25, "rev-vdW-DF2": 2.11, "RPBE": 3.47, "ωB97M-V": 2.39}, {"member": "PH₃(g) + Cl* → PH₂* + HCl(g)", "r²SCAN+rVV10": 2.11, "CCSD(T) on a cluster": 2.18, "HSE06-D3(BJ)": 2.05, "rev-vdW-DF2": 2.01, "RPBE": 2.84, "ωB97M-V": 2.22}, {"member": "SiH₂Cl₂(g) + Cl* → H* + SiHCl₃(g)", "r²SCAN+rVV10": 2.06, "CCSD(T) on a cluster": 2.29, "HSE06-D3(BJ)": 1.99, "rev-vdW-DF2": 1.98, "RPBE": 2.58, "ωB97M-V": 2.24}, {"member": "SiH₄(g) + Cl* → H* + SiH₃Cl(g)", "r²SCAN+rVV10": 1.84, "CCSD(T) on a cluster": 2.07, "HSE06-D3(BJ)": 1.83, "rev-vdW-DF2": 1.72, "RPBE": 2.3, "ωB97M-V": 2.01}, {"member": "SiH₄(g) + Cl* → SiH₃* + HCl(g)", "r²SCAN+rVV10": 2.58, "CCSD(T) on a cluster": 2.81, "HSE06-D3(BJ)": 2.57, "rev-vdW-DF2": 2.38, "RPBE": 3.19, "ωB97M-V": 2.82}, {"member": "Si₂H₆(g) + Cl* → SiH₃* + SiH₃Cl(g)", "note": "No path was found."}], "agreement": {"margin": 0.03, "all methods but CCSD(T) on a cluster and RPBE": {"on_each_member's_sign": {"agree": 9, "disagree": 0}, "on_each_pair's_order": {"agree": 30, "disagree": 2, "too_close_to_tell": 4}}, "all methods": {"on_each_member's_sign": {"agree": 9, "disagree": 0}, "on_each_pair's_order": {"agree": 28, "disagree": 5, "too_close_to_tell": 3}}, "HSE06-D3(BJ) against r²SCAN+rVV10": {"on_each_member's_sign": {"agree": 9, "disagree": 0}, "on_each_pair's_order": {"agree": 33, "disagree": 0, "too_close_to_tell": 3}, "mean_difference": -0.0311, "mean_absolute_difference_as_percent_of_the_mean_size": 2.1, "mean_absolute_difference_in_changes_between_members_as_percent_of_their_mean_size": 17.0}, "rev-vdW-DF2 against r²SCAN+rVV10": {"on_each_member's_sign": {"agree": 9, "disagree": 0}, "on_each_pair's_order": {"agree": 32, "disagree": 0, "too_close_to_tell": 4}, "mean_difference": -0.153, "mean_absolute_difference_as_percent_of_the_mean_size": 7.2, "mean_absolute_difference_in_changes_between_members_as_percent_of_their_mean_size": 19.4}, "ωB97M-V against r²SCAN+rVV10": {"on_each_member's_sign": {"agree": 9, "disagree": 0}, "on_each_pair's_order": {"agree": 32, "disagree": 1, "too_close_to_tell": 3}, "mean_difference": 0.183, "mean_absolute_difference_as_percent_of_the_mean_size": 8.6, "mean_absolute_difference_in_changes_between_members_as_percent_of_their_mean_size": 26.7}, "CCSD(T) on a cluster against r²SCAN+rVV10": {"on_each_member's_sign": {"agree": 9, "disagree": 0}, "on_each_pair's_order": {"agree": 31, "disagree": 2, "too_close_to_tell": 3}, "mean_difference": 0.203, "mean_absolute_difference_as_percent_of_the_mean_size": 9.6, "mean_absolute_difference_in_changes_between_members_as_percent_of_their_mean_size": 32.0}, "RPBE against r²SCAN+rVV10": {"on_each_member's_sign": {"agree": 9, "disagree": 0}, "on_each_pair's_order": {"agree": 32, "disagree": 2, "too_close_to_tell": 2}, "mean_difference": 0.573, "mean_absolute_difference_as_percent_of_the_mean_size": 26.9, "mean_absolute_difference_in_changes_between_members_as_percent_of_their_mean_size": 94.2}}}, {"quantity": "the largest rise on the whole way from the reactants to the products, any desorption included, in eV", "methods_and_checks": [{"for": ["AsH₃(g) + Cl* → AsH₂* + HCl(g)", "GeH₄(g) + Cl* → GeH₃* + HCl(g)", "GeH₄(g) + Cl* → H* + GeH₃Cl(g)", "H₂(g) + Cl* → H* + HCl(g)", "P(SiH₃)₃(g) + Cl* → P(SiH₃)₂* + SiH₃Cl(g)", "PH₃(g) + Cl* → PH₂* + HCl(g)", "SiH₂Cl₂(g) + Cl* → H* + SiHCl₃(g)", "SiH₄(g) + Cl* → H* + SiH₃Cl(g)", "SiH₄(g) + Cl* → SiH₃* + HCl(g)"], "about": "Plane-wave PAW DFT on slabs in the DFT code, with no zero-point terms. A learned potential proposed the structures, r²SCAN+rVV10 converged them, and any other method is a single point on those. This sort of step hasn't been checked against measurements. Where 17 of our saddles' energies from the gas were set against experiments, mostly for small molecules on silicon and metals, r²SCAN+rVV10 was off by 0.38 eV on average (70% of their mean size), and too low in 16. On the same structures the error was 0.30 eV (55%) in rev-vdW-DF2, 0.28 eV (51%) in RPBE. RPBE has no dispersion term, so can put a state that dispersion binds, as it does a large adsorbed molecule, far too high. The methods' agreement is therefore also counted without it. A value “on a cluster” is a hybrid's on the slab, corrected to the named method on a cluster that is cut from it, and so isn't independent of that hybrid's."}, {"for": ["BH₃(g) + Cl* → BH₂* + HCl(g)", "Ge₂H₆(g) + Cl* → GeH₃* + GeH₃Cl(g)", "Si₂H₆(g) + Cl* → SiH₃* + SiH₃Cl(g)"], "about": "Plane-wave PAW DFT on slabs in the DFT code, with no zero-point terms. A learned potential proposed the structures, r²SCAN+rVV10 converged them, and any other method is a single point on those. This sort of step hasn't been checked against measurements. Where 17 of our saddles' energies from the gas were set against experiments, mostly for small molecules on silicon and metals, r²SCAN+rVV10 was off by 0.38 eV on average (70% of their mean size), and too low in 16. On the same structures the error was 0.30 eV (55%) in rev-vdW-DF2, 0.28 eV (51%) in RPBE. RPBE has no dispersion term, so can put a state that dispersion binds, as it does a large adsorbed molecule, far too high. The methods' agreement is therefore also counted without it."}], "members": [{"member": "AsH₃(g) + Cl* → AsH₂* + HCl(g)", "r²SCAN+rVV10": 2.1, "CCSD(T) on a cluster": 2.26, "HSE06-D3(BJ)": 2.02, "rev-vdW-DF2": 1.96, "RPBE": 2.84, "ωB97M-V": 2.31}, {"member": "BH₃(g) + Cl* → BH₂* + HCl(g)", "note": "No path was found."}, {"member": "GeH₄(g) + Cl* → GeH₃* + HCl(g)", "note": "Its own record lists a doubt.", "r²SCAN+rVV10": 2.47, "CCSD(T) on a cluster": 2.71, "HSE06-D3(BJ)": 2.47, "rev-vdW-DF2": 2.25, "RPBE": 3.12, "ωB97M-V": 2.7}, {"member": "GeH₄(g) + Cl* → H* + GeH₃Cl(g)", "r²SCAN+rVV10": 1.91, "CCSD(T) on a cluster": 2.13, "HSE06-D3(BJ)": 1.9, "rev-vdW-DF2": 1.75, "RPBE": 2.39, "ωB97M-V": 2.07}, {"member": "Ge₂H₆(g) + Cl* → GeH₃* + GeH₃Cl(g)", "note": "Only a later part of the step has a saddle."}, {"member": "H₂(g) + Cl* → H* + HCl(g)", "note": "Its own record lists a doubt.", "r²SCAN+rVV10": 1.74, "CCSD(T) on a cluster": 2.13, "HSE06-D3(BJ)": 1.8, "rev-vdW-DF2": 1.62, "RPBE": 1.77, "ωB97M-V": 2.05}, {"member": "P(SiH₃)₃(g) + Cl* → P(SiH₃)₂* + SiH₃Cl(g)", "r²SCAN+rVV10": 2.35, "CCSD(T) on a cluster": 2.41, "HSE06-D3(BJ)": 2.25, "rev-vdW-DF2": 2.11, "RPBE": 3.65, "ωB97M-V": 2.39}, {"member": "PH₃(g) + Cl* → PH₂* + HCl(g)", "r²SCAN+rVV10": 2.11, "CCSD(T) on a cluster": 2.18, "HSE06-D3(BJ)": 2.05, "rev-vdW-DF2": 2.01, "RPBE": 2.87, "ωB97M-V": 2.22}, {"member": "SiH₂Cl₂(g) + Cl* → H* + SiHCl₃(g)", "r²SCAN+rVV10": 2.06, "CCSD(T) on a cluster": 2.29, "HSE06-D3(BJ)": 1.99, "rev-vdW-DF2": 1.98, "RPBE": 2.72, "ωB97M-V": 2.24}, {"member": "SiH₄(g) + Cl* → H* + SiH₃Cl(g)", "r²SCAN+rVV10": 1.84, "CCSD(T) on a cluster": 2.07, "HSE06-D3(BJ)": 1.83, "rev-vdW-DF2": 1.72, "RPBE": 2.35, "ωB97M-V": 2.01}, {"member": "SiH₄(g) + Cl* → SiH₃* + HCl(g)", "r²SCAN+rVV10": 2.58, "CCSD(T) on a cluster": 2.81, "HSE06-D3(BJ)": 2.57, "rev-vdW-DF2": 2.38, "RPBE": 3.24, "ωB97M-V": 2.82}, {"member": "Si₂H₆(g) + Cl* → SiH₃* + SiH₃Cl(g)", "note": "No path was found."}], "agreement": {"margin": 0.03, "all methods but CCSD(T) on a cluster and RPBE": {"on_each_member's_sign": {"agree": 9, "disagree": 0}, "on_each_pair's_order": {"agree": 30, "disagree": 2, "too_close_to_tell": 4}}, "all methods": {"on_each_member's_sign": {"agree": 9, "disagree": 0}, "on_each_pair's_order": {"agree": 28, "disagree": 5, "too_close_to_tell": 3}}, "HSE06-D3(BJ) against r²SCAN+rVV10": {"on_each_member's_sign": {"agree": 9, "disagree": 0}, "on_each_pair's_order": {"agree": 33, "disagree": 0, "too_close_to_tell": 3}, "mean_difference": -0.0311, "mean_absolute_difference_as_percent_of_the_mean_size": 2.1, "mean_absolute_difference_in_changes_between_members_as_percent_of_their_mean_size": 17.0}, "rev-vdW-DF2 against r²SCAN+rVV10": {"on_each_member's_sign": {"agree": 9, "disagree": 0}, "on_each_pair's_order": {"agree": 32, "disagree": 0, "too_close_to_tell": 4}, "mean_difference": -0.153, "mean_absolute_difference_as_percent_of_the_mean_size": 7.2, "mean_absolute_difference_in_changes_between_members_as_percent_of_their_mean_size": 19.4}, "ωB97M-V against r²SCAN+rVV10": {"on_each_member's_sign": {"agree": 9, "disagree": 0}, "on_each_pair's_order": {"agree": 32, "disagree": 1, "too_close_to_tell": 3}, "mean_difference": 0.183, "mean_absolute_difference_as_percent_of_the_mean_size": 8.6, "mean_absolute_difference_in_changes_between_members_as_percent_of_their_mean_size": 26.7}, "CCSD(T) on a cluster against r²SCAN+rVV10": {"on_each_member's_sign": {"agree": 9, "disagree": 0}, "on_each_pair's_order": {"agree": 31, "disagree": 2, "too_close_to_tell": 3}, "mean_difference": 0.203, "mean_absolute_difference_as_percent_of_the_mean_size": 9.6, "mean_absolute_difference_in_changes_between_members_as_percent_of_their_mean_size": 32.0}, "RPBE against r²SCAN+rVV10": {"on_each_member's_sign": {"agree": 9, "disagree": 0}, "on_each_pair's_order": {"agree": 33, "disagree": 2, "too_close_to_tell": 1}, "mean_difference": 0.643, "mean_absolute_difference_as_percent_of_the_mean_size": 30.2, "mean_absolute_difference_in_changes_between_members_as_percent_of_their_mean_size": 103.4}}}, {"quantity": "the saddle's energy from the gas, in eV", "methods_and_checks": [{"for": ["AsH₃(g) + Cl* → AsH₂* + HCl(g)", "GeH₄(g) + Cl* → GeH₃* + HCl(g)", "GeH₄(g) + Cl* → H* + GeH₃Cl(g)", "H₂(g) + Cl* → H* + HCl(g)", "P(SiH₃)₃(g) + Cl* → P(SiH₃)₂* + SiH₃Cl(g)", "PH₃(g) + Cl* → PH₂* + HCl(g)", "SiH₂Cl₂(g) + Cl* → H* + SiHCl₃(g)", "SiH₄(g) + Cl* → H* + SiH₃Cl(g)", "SiH₄(g) + Cl* → SiH₃* + HCl(g)"], "about": "Plane-wave PAW DFT on slabs in the DFT code, with no zero-point terms. A learned potential proposed the structures, r²SCAN+rVV10 converged them, and any other method is a single point on those. This sort of step hasn't been checked against measurements. Where 17 of our saddles' energies from the gas were set against experiments, mostly for small molecules on silicon and metals, r²SCAN+rVV10 was off by 0.38 eV on average (70% of their mean size), and too low in 16. On the same structures the error was 0.30 eV (55%) in rev-vdW-DF2, 0.28 eV (51%) in RPBE. RPBE has no dispersion term, so can put a state that dispersion binds, as it does a large adsorbed molecule, far too high. The methods' agreement is therefore also counted without it. A value “on a cluster” is a hybrid's on the slab, corrected to the named method on a cluster that is cut from it, and so isn't independent of that hybrid's."}, {"for": ["BH₃(g) + Cl* → BH₂* + HCl(g)", "Ge₂H₆(g) + Cl* → GeH₃* + GeH₃Cl(g)", "Si₂H₆(g) + Cl* → SiH₃* + SiH₃Cl(g)"], "about": "Plane-wave PAW DFT on slabs in the DFT code, with no zero-point terms. A learned potential proposed the structures, r²SCAN+rVV10 converged them, and any other method is a single point on those. This sort of step hasn't been checked against measurements. Where 17 of our saddles' energies from the gas were set against experiments, mostly for small molecules on silicon and metals, r²SCAN+rVV10 was off by 0.38 eV on average (70% of their mean size), and too low in 16. On the same structures the error was 0.30 eV (55%) in rev-vdW-DF2, 0.28 eV (51%) in RPBE. RPBE has no dispersion term, so can put a state that dispersion binds, as it does a large adsorbed molecule, far too high. The methods' agreement is therefore also counted without it."}], "members": [{"member": "AsH₃(g) + Cl* → AsH₂* + HCl(g)", "r²SCAN+rVV10": 1.88, "CCSD(T) on a cluster": 2.04, "HSE06-D3(BJ)": 1.82, "rev-vdW-DF2": 1.69, "RPBE": 2.84, "ωB97M-V": 2.09}, {"member": "BH₃(g) + Cl* → BH₂* + HCl(g)", "note": "No path was found."}, {"member": "GeH₄(g) + Cl* → GeH₃* + HCl(g)", "note": "Its own record lists a doubt.", "r²SCAN+rVV10": 2.27, "CCSD(T) on a cluster": 2.5, "HSE06-D3(BJ)": 2.29, "rev-vdW-DF2": 1.99, "RPBE": 3.12, "ωB97M-V": 2.5}, {"member": "GeH₄(g) + Cl* → H* + GeH₃Cl(g)", "r²SCAN+rVV10": 1.7, "CCSD(T) on a cluster": 1.91, "HSE06-D3(BJ)": 1.71, "rev-vdW-DF2": 1.47, "RPBE": 2.39, "ωB97M-V": 1.85}, {"member": "Ge₂H₆(g) + Cl* → GeH₃* + GeH₃Cl(g)", "note": "Only a later part of the step has a saddle."}, {"member": "H₂(g) + Cl* → H* + HCl(g)", "note": "Its own record lists a doubt.", "r²SCAN+rVV10": 1.67, "CCSD(T) on a cluster": 2.07, "HSE06-D3(BJ)": 1.79, "rev-vdW-DF2": 1.47, "RPBE": 1.74, "ωB97M-V": 1.99}, {"member": "P(SiH₃)₃(g) + Cl* → P(SiH₃)₂* + SiH₃Cl(g)", "r²SCAN+rVV10": 1.96, "CCSD(T) on a cluster": 1.96, "HSE06-D3(BJ)": 1.78, "rev-vdW-DF2": 1.64, "RPBE": 3.65, "ωB97M-V": 1.94}, {"member": "PH₃(g) + Cl* → PH₂* + HCl(g)", "r²SCAN+rVV10": 1.9, "CCSD(T) on a cluster": 1.98, "HSE06-D3(BJ)": 1.88, "rev-vdW-DF2": 1.74, "RPBE": 2.87, "ωB97M-V": 2.02}, {"member": "SiH₂Cl₂(g) + Cl* → H* + SiHCl₃(g)", "r²SCAN+rVV10": 1.73, "CCSD(T) on a cluster": 1.94, "HSE06-D3(BJ)": 1.67, "rev-vdW-DF2": 1.59, "RPBE": 2.72, "ωB97M-V": 1.89}, {"member": "SiH₄(g) + Cl* → H* + SiH₃Cl(g)", "r²SCAN+rVV10": 1.64, "CCSD(T) on a cluster": 1.87, "HSE06-D3(BJ)": 1.66, "rev-vdW-DF2": 1.45, "RPBE": 2.35, "ωB97M-V": 1.81}, {"member": "SiH₄(g) + Cl* → SiH₃* + HCl(g)", "r²SCAN+rVV10": 2.38, "CCSD(T) on a cluster": 2.61, "HSE06-D3(BJ)": 2.4, "rev-vdW-DF2": 2.11, "RPBE": 3.24, "ωB97M-V": 2.62}, {"member": "Si₂H₆(g) + Cl* → SiH₃* + SiH₃Cl(g)", "note": "No path was found."}], "agreement": {"margin": 0.03, "all methods but CCSD(T) on a cluster and RPBE": {"on_each_member's_sign": {"agree": 9, "disagree": 0}, "on_each_pair's_order": {"agree": 24, "disagree": 6, "too_close_to_tell": 6}}, "all methods": {"on_each_member's_sign": {"agree": 9, "disagree": 0}, "on_each_pair's_order": {"agree": 21, "disagree": 11, "too_close_to_tell": 4}}, "HSE06-D3(BJ) against r²SCAN+rVV10": {"on_each_member's_sign": {"agree": 9, "disagree": 0}, "on_each_pair's_order": {"agree": 26, "disagree": 3, "too_close_to_tell": 7}, "mean_difference": -0.0144, "mean_absolute_difference_as_percent_of_the_mean_size": 3.0, "mean_absolute_difference_in_changes_between_members_as_percent_of_their_mean_size": 30.1}, "rev-vdW-DF2 against r²SCAN+rVV10": {"on_each_member's_sign": {"agree": 9, "disagree": 0}, "on_each_pair's_order": {"agree": 29, "disagree": 2, "too_close_to_tell": 5}, "mean_difference": -0.22, "mean_absolute_difference_as_percent_of_the_mean_size": 11.6, "mean_absolute_difference_in_changes_between_members_as_percent_of_their_mean_size": 23.5}, "ωB97M-V against r²SCAN+rVV10": {"on_each_member's_sign": {"agree": 9, "disagree": 0}, "on_each_pair's_order": {"agree": 27, "disagree": 4, "too_close_to_tell": 5}, "mean_difference": 0.176, "mean_absolute_difference_as_percent_of_the_mean_size": 9.5, "mean_absolute_difference_in_changes_between_members_as_percent_of_their_mean_size": 35.4}, "CCSD(T) on a cluster against r²SCAN+rVV10": {"on_each_member's_sign": {"agree": 9, "disagree": 0}, "on_each_pair's_order": {"agree": 25, "disagree": 4, "too_close_to_tell": 7}, "mean_difference": 0.194, "mean_absolute_difference_as_percent_of_the_mean_size": 10.2, "mean_absolute_difference_in_changes_between_members_as_percent_of_their_mean_size": 40.6}, "RPBE against r²SCAN+rVV10": {"on_each_member's_sign": {"agree": 9, "disagree": 0}, "on_each_pair's_order": {"agree": 30, "disagree": 2, "too_close_to_tell": 4}, "mean_difference": 0.866, "mean_absolute_difference_as_percent_of_the_mean_size": 45.5, "mean_absolute_difference_in_changes_between_members_as_percent_of_their_mean_size": 147.0}}}, {"quantity": "the adsorption energy, in eV", "methods_and_checks": [{"for": ["AsH₃(g) + Cl* → AsH₂* + HCl(g)", "GeH₄(g) + Cl* → GeH₃* + HCl(g)", "GeH₄(g) + Cl* → H* + GeH₃Cl(g)", "H₂(g) + Cl* → H* + HCl(g)", "P(SiH₃)₃(g) + Cl* → P(SiH₃)₂* + SiH₃Cl(g)", "PH₃(g) + Cl* → PH₂* + HCl(g)", "SiH₂Cl₂(g) + Cl* → H* + SiHCl₃(g)", "SiH₄(g) + Cl* → H* + SiH₃Cl(g)", "SiH₄(g) + Cl* → SiH₃* + HCl(g)"], "about": "Plane-wave PAW DFT on slabs in the DFT code, with no zero-point terms. A learned potential proposed the structures, r²SCAN+rVV10 converged them, and any other method is a single point on those. This sort of step hasn't been checked against measurements. Where 17 of our saddles' energies from the gas were set against experiments, mostly for small molecules on silicon and metals, r²SCAN+rVV10 was off by 0.38 eV on average (70% of their mean size), and too low in 16. On the same structures the error was 0.30 eV (55%) in rev-vdW-DF2, 0.28 eV (51%) in RPBE. RPBE has no dispersion term, so can put a state that dispersion binds, as it does a large adsorbed molecule, far too high. The methods' agreement is therefore also counted without it. A value “on a cluster” is a hybrid's on the slab, corrected to the named method on a cluster that is cut from it, and so isn't independent of that hybrid's."}, {"for": ["BH₃(g) + Cl* → BH₂* + HCl(g)", "Ge₂H₆(g) + Cl* → GeH₃* + GeH₃Cl(g)", "Si₂H₆(g) + Cl* → SiH₃* + SiH₃Cl(g)"], "about": "Plane-wave PAW DFT on slabs in the DFT code, with no zero-point terms. A learned potential proposed the structures, r²SCAN+rVV10 converged them, and any other method is a single point on those. This sort of step hasn't been checked against measurements. Where 17 of our saddles' energies from the gas were set against experiments, mostly for small molecules on silicon and metals, r²SCAN+rVV10 was off by 0.38 eV on average (70% of their mean size), and too low in 16. On the same structures the error was 0.30 eV (55%) in rev-vdW-DF2, 0.28 eV (51%) in RPBE. RPBE has no dispersion term, so can put a state that dispersion binds, as it does a large adsorbed molecule, far too high. The methods' agreement is therefore also counted without it."}], "members": [{"member": "AsH₃(g) + Cl* → AsH₂* + HCl(g)", "r²SCAN+rVV10": -0.21, "CCSD(T) on a cluster": -0.22, "HSE06-D3(BJ)": -0.2, "rev-vdW-DF2": -0.27, "RPBE": 0.06, "ωB97M-V": -0.22}, {"member": "BH₃(g) + Cl* → BH₂* + HCl(g)", "r²SCAN+rVV10": -0.24, "HSE06-D3(BJ)": -0.16, "rev-vdW-DF2": -0.29, "RPBE": 0.08, "ωB97M-V": -0.19}, {"member": "GeH₄(g) + Cl* → GeH₃* + HCl(g)", "note": "Its own record lists a doubt.", "r²SCAN+rVV10": -0.2, "CCSD(T) on a cluster": -0.21, "HSE06-D3(BJ)": -0.18, "rev-vdW-DF2": -0.27, "RPBE": 0.06, "ωB97M-V": -0.21}, {"member": "GeH₄(g) + Cl* → H* + GeH₃Cl(g)", "r²SCAN+rVV10": -0.21, "CCSD(T) on a cluster": -0.22, "HSE06-D3(BJ)": -0.18, "rev-vdW-DF2": -0.28, "RPBE": 0.06, "ωB97M-V": -0.22}, {"member": "Ge₂H₆(g) + Cl* → GeH₃* + GeH₃Cl(g)", "note": "Its own record lists a doubt. Its path starts with one bond already parted, for which no saddle was located.", "r²SCAN+rVV10": -0.3, "HSE06-D3(BJ)": -0.32, "rev-vdW-DF2": -0.36, "RPBE": 0.14}, {"member": "H₂(g) + Cl* → H* + HCl(g)", "note": "Its own record lists a doubt.", "r²SCAN+rVV10": -0.07, "CCSD(T) on a cluster": -0.06, "HSE06-D3(BJ)": -0.01, "rev-vdW-DF2": -0.15, "RPBE": -0.03, "ωB97M-V": -0.06}, {"member": "P(SiH₃)₃(g) + Cl* → P(SiH₃)₂* + SiH₃Cl(g)", "r²SCAN+rVV10": -0.4, "CCSD(T) on a cluster": -0.46, "HSE06-D3(BJ)": -0.46, "rev-vdW-DF2": -0.47, "RPBE": 0.18, "ωB97M-V": -0.45}, {"member": "PH₃(g) + Cl* → PH₂* + HCl(g)", "r²SCAN+rVV10": -0.21, "CCSD(T) on a cluster": -0.2, "HSE06-D3(BJ)": -0.18, "rev-vdW-DF2": -0.27, "RPBE": 0.03, "ωB97M-V": -0.21}, {"member": "SiH₂Cl₂(g) + Cl* → H* + SiHCl₃(g)", "r²SCAN+rVV10": -0.33, "CCSD(T) on a cluster": -0.34, "HSE06-D3(BJ)": -0.32, "rev-vdW-DF2": -0.38, "RPBE": 0.14, "ωB97M-V": -0.35}, {"member": "SiH₄(g) + Cl* → H* + SiH₃Cl(g)", "r²SCAN+rVV10": -0.2, "CCSD(T) on a cluster": -0.2, "HSE06-D3(BJ)": -0.17, "rev-vdW-DF2": -0.27, "RPBE": 0.05, "ωB97M-V": -0.2}, {"member": "SiH₄(g) + Cl* → SiH₃* + HCl(g)", "r²SCAN+rVV10": -0.2, "CCSD(T) on a cluster": -0.2, "HSE06-D3(BJ)": -0.17, "rev-vdW-DF2": -0.27, "RPBE": 0.04, "ωB97M-V": -0.2}, {"member": "Si₂H₆(g) + Cl* → SiH₃* + SiH₃Cl(g)", "r²SCAN+rVV10": -0.29, "HSE06-D3(BJ)": -0.29, "rev-vdW-DF2": -0.37, "RPBE": 0.12, "ωB97M-V": -0.31}], "agreement": {"margin": 0.03, "all methods but CCSD(T) on a cluster and RPBE": {"on_each_member's_sign": {"agree": 11, "disagree": 0, "too_close_to_tell": 1}, "on_each_pair's_order": {"agree": 42, "disagree": 0, "too_close_to_tell": 24}}, "all methods": {"on_each_member's_sign": {"agree": 0, "disagree": 10, "too_close_to_tell": 2}, "on_each_pair's_order": {"agree": 0, "disagree": 43, "too_close_to_tell": 23}}, "HSE06-D3(BJ) against r²SCAN+rVV10": {"on_each_member's_sign": {"agree": 11, "disagree": 0, "too_close_to_tell": 1}, "on_each_pair's_order": {"agree": 42, "disagree": 0, "too_close_to_tell": 24}, "mean_difference": 0.0183, "mean_absolute_difference_as_percent_of_the_mean_size": 13.3, "mean_absolute_difference_in_changes_between_members_as_percent_of_their_mean_size": 43.7}, "rev-vdW-DF2 against r²SCAN+rVV10": {"on_each_member's_sign": {"agree": 12, "disagree": 0}, "on_each_pair's_order": {"agree": 42, "disagree": 0, "too_close_to_tell": 24}, "mean_difference": -0.0658, "mean_absolute_difference_as_percent_of_the_mean_size": 27.6, "mean_absolute_difference_in_changes_between_members_as_percent_of_their_mean_size": 12.4}, "ωB97M-V against r²SCAN+rVV10": {"on_each_member's_sign": {"agree": 11, "disagree": 0}, "on_each_pair's_order": {"agree": 34, "disagree": 0, "too_close_to_tell": 21}, "mean_difference": -0.00545, "mean_absolute_difference_as_percent_of_the_mean_size": 7.0, "mean_absolute_difference_in_changes_between_members_as_percent_of_their_mean_size": 28.2}, "RPBE against r²SCAN+rVV10": {"on_each_member's_sign": {"agree": 0, "disagree": 10, "too_close_to_tell": 2}, "on_each_pair's_order": {"agree": 0, "disagree": 43, "too_close_to_tell": 23}, "mean_difference": 0.316, "mean_absolute_difference_as_percent_of_the_mean_size": 132.5, "mean_absolute_difference_in_changes_between_members_as_percent_of_their_mean_size": 172.0}, "CCSD(T) on a cluster against r²SCAN+rVV10": {"on_each_member's_sign": {"agree": 9, "disagree": 0}, "on_each_pair's_order": {"agree": 21, "disagree": 0, "too_close_to_tell": 15}, "mean_difference": -0.00889, "mean_absolute_difference_as_percent_of_the_mean_size": 5.9, "mean_absolute_difference_in_changes_between_members_as_percent_of_their_mean_size": 21.3}}}, {"quantity": "the reaction energy, in eV", "methods_and_checks": [{"for": ["AsH₃(g) + Cl* → AsH₂* + HCl(g)", "GeH₄(g) + Cl* → GeH₃* + HCl(g)", "GeH₄(g) + Cl* → H* + GeH₃Cl(g)", "H₂(g) + Cl* → H* + HCl(g)", "P(SiH₃)₃(g) + Cl* → P(SiH₃)₂* + SiH₃Cl(g)", "PH₃(g) + Cl* → PH₂* + HCl(g)", "SiH₂Cl₂(g) + Cl* → H* + SiHCl₃(g)", "SiH₄(g) + Cl* → H* + SiH₃Cl(g)", "SiH₄(g) + Cl* → SiH₃* + HCl(g)"], "about": "Plane-wave PAW DFT on slabs in the DFT code, with no zero-point terms. A learned potential proposed the structures, r²SCAN+rVV10 converged them, and any other method is a single point on those. This sort of step hasn't been checked against measurements. Where 17 of our saddles' energies from the gas were set against experiments, mostly for small molecules on silicon and metals, r²SCAN+rVV10 was off by 0.38 eV on average (70% of their mean size), and too low in 16. On the same structures the error was 0.30 eV (55%) in rev-vdW-DF2, 0.28 eV (51%) in RPBE. RPBE has no dispersion term, so can put a state that dispersion binds, as it does a large adsorbed molecule, far too high. The methods' agreement is therefore also counted without it. A value “on a cluster” is a hybrid's on the slab, corrected to the named method on a cluster that is cut from it, and so isn't independent of that hybrid's."}, {"for": ["BH₃(g) + Cl* → BH₂* + HCl(g)", "Ge₂H₆(g) + Cl* → GeH₃* + GeH₃Cl(g)", "Si₂H₆(g) + Cl* → SiH₃* + SiH₃Cl(g)"], "about": "Plane-wave PAW DFT on slabs in the DFT code, with no zero-point terms. A learned potential proposed the structures, r²SCAN+rVV10 converged them, and any other method is a single point on those. This sort of step hasn't been checked against measurements. Where 17 of our saddles' energies from the gas were set against experiments, mostly for small molecules on silicon and metals, r²SCAN+rVV10 was off by 0.38 eV on average (70% of their mean size), and too low in 16. On the same structures the error was 0.30 eV (55%) in rev-vdW-DF2, 0.28 eV (51%) in RPBE. RPBE has no dispersion term, so can put a state that dispersion binds, as it does a large adsorbed molecule, far too high. The methods' agreement is therefore also counted without it."}], "members": [{"member": "AsH₃(g) + Cl* → AsH₂* + HCl(g)", "r²SCAN+rVV10": -0.16, "CCSD(T) on a cluster": -0.26, "HSE06-D3(BJ)": -0.23, "rev-vdW-DF2": -0.28, "RPBE": -0.01, "ωB97M-V": -0.21}, {"member": "BH₃(g) + Cl* → BH₂* + HCl(g)", "r²SCAN+rVV10": -0.19, "HSE06-D3(BJ)": -0.18, "rev-vdW-DF2": -0.38, "RPBE": -0.39, "ωB97M-V": -0.03}, {"member": "GeH₄(g) + Cl* → GeH₃* + HCl(g)", "note": "Its own record lists a doubt.", "r²SCAN+rVV10": -0.04, "CCSD(T) on a cluster": -0.16, "HSE06-D3(BJ)": -0.09, "rev-vdW-DF2": -0.15, "RPBE": 0.1, "ωB97M-V": -0.11}, {"member": "GeH₄(g) + Cl* → H* + GeH₃Cl(g)", "r²SCAN+rVV10": -0.35, "CCSD(T) on a cluster": -0.37, "HSE06-D3(BJ)": -0.33, "rev-vdW-DF2": -0.4, "RPBE": -0.73, "ωB97M-V": -0.37}, {"member": "Ge₂H₆(g) + Cl* → GeH₃* + GeH₃Cl(g)", "note": "Its own record lists a doubt.", "r²SCAN+rVV10": -0.44, "HSE06-D3(BJ)": -0.44, "rev-vdW-DF2": -0.56, "RPBE": -0.27}, {"member": "H₂(g) + Cl* → H* + HCl(g)", "note": "Its own record lists a doubt.", "r²SCAN+rVV10": 0.17, "CCSD(T) on a cluster": 0.08, "HSE06-D3(BJ)": 0.16, "rev-vdW-DF2": 0.11, "RPBE": -0.25, "ωB97M-V": 0.11}, {"member": "P(SiH₃)₃(g) + Cl* → P(SiH₃)₂* + SiH₃Cl(g)", "r²SCAN+rVV10": -0.21, "HSE06-D3(BJ)": -0.24, "rev-vdW-DF2": -0.44, "RPBE": 0.38, "ωB97M-V": -0.28}, {"member": "PH₃(g) + Cl* → PH₂* + HCl(g)", "r²SCAN+rVV10": 0.05, "CCSD(T) on a cluster": -0.04, "HSE06-D3(BJ)": 0.01, "rev-vdW-DF2": -0.06, "RPBE": 0.18, "ωB97M-V": 0.02}, {"member": "SiH₂Cl₂(g) + Cl* → H* + SiHCl₃(g)", "r²SCAN+rVV10": -0.71, "CCSD(T) on a cluster": -0.7, "HSE06-D3(BJ)": -0.62, "rev-vdW-DF2": -0.72, "RPBE": -0.96, "ωB97M-V": -0.7}, {"member": "SiH₄(g) + Cl* → H* + SiH₃Cl(g)", "r²SCAN+rVV10": -0.62, "CCSD(T) on a cluster": -0.65, "HSE06-D3(BJ)": -0.57, "rev-vdW-DF2": -0.64, "RPBE": -0.94, "ωB97M-V": -0.63}, {"member": "SiH₄(g) + Cl* → SiH₃* + HCl(g)", "r²SCAN+rVV10": 0.07, "CCSD(T) on a cluster": -0.04, "HSE06-D3(BJ)": 0.03, "rev-vdW-DF2": -0.06, "RPBE": 0.18, "ωB97M-V": 0.02}, {"member": "Si₂H₆(g) + Cl* → SiH₃* + SiH₃Cl(g)", "r²SCAN+rVV10": -0.84, "HSE06-D3(BJ)": -0.8, "rev-vdW-DF2": -0.93, "RPBE": -0.62, "ωB97M-V": -0.96}], "agreement": {"margin": 0.03, "all methods but CCSD(T) on a cluster and RPBE": {"on_each_member's_sign": {"agree": 9, "disagree": 2, "too_close_to_tell": 1}, "on_each_pair's_order": {"agree": 59, "disagree": 3, "too_close_to_tell": 4}}, "all methods": {"on_each_member's_sign": {"agree": 5, "disagree": 5, "too_close_to_tell": 2}, "on_each_pair's_order": {"agree": 44, "disagree": 18, "too_close_to_tell": 4}}, "HSE06-D3(BJ) against r²SCAN+rVV10": {"on_each_member's_sign": {"agree": 10, "disagree": 0, "too_close_to_tell": 2}, "on_each_pair's_order": {"agree": 62, "disagree": 0, "too_close_to_tell": 4}, "mean_difference": -0.0025, "mean_absolute_difference_as_percent_of_the_mean_size": 11.7, "mean_absolute_difference_in_changes_between_members_as_percent_of_their_mean_size": 14.4}, "rev-vdW-DF2 against r²SCAN+rVV10": {"on_each_member's_sign": {"agree": 10, "disagree": 2}, "on_each_pair's_order": {"agree": 61, "disagree": 1, "too_close_to_tell": 4}, "mean_difference": -0.103, "mean_absolute_difference_as_percent_of_the_mean_size": 32.2, "mean_absolute_difference_in_changes_between_members_as_percent_of_their_mean_size": 19.3}, "ωB97M-V against r²SCAN+rVV10": {"on_each_member's_sign": {"agree": 8, "disagree": 0, "too_close_to_tell": 3}, "on_each_pair's_order": {"agree": 51, "disagree": 1, "too_close_to_tell": 3}, "mean_difference": -0.0282, "mean_absolute_difference_as_percent_of_the_mean_size": 19.1, "mean_absolute_difference_in_changes_between_members_as_percent_of_their_mean_size": 18.4}, "RPBE against r²SCAN+rVV10": {"on_each_member's_sign": {"agree": 8, "disagree": 3, "too_close_to_tell": 1}, "on_each_pair's_order": {"agree": 47, "disagree": 14, "too_close_to_tell": 5}, "mean_difference": -0.005, "mean_absolute_difference_as_percent_of_the_mean_size": 80.0, "mean_absolute_difference_in_changes_between_members_as_percent_of_their_mean_size": 90.4}, "CCSD(T) on a cluster against r²SCAN+rVV10": {"on_each_member's_sign": {"agree": 6, "disagree": 2}, "on_each_pair's_order": {"agree": 27, "disagree": 0, "too_close_to_tell": 1}, "mean_difference": -0.0688, "mean_absolute_difference_as_percent_of_the_mean_size": 26.3, "mean_absolute_difference_in_changes_between_members_as_percent_of_their_mean_size": 14.4}}}]}